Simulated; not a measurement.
{"formula": "Ag2CdGeS4", "space_group": "Pmn2_1", "property": "large polarons", "method": {"name": "r²SCAN, by Fröhlich's model and Feynman's solution of it, from the band masses, the Born charges and the vibrations at Γ", "program": "dft", "known_error": "In our tests on six simple semiconductors and halides, the electrons' coupling lay within 20% of the value that follows from measurements in five (listed by Devreese, arXiv:cond-mat/0004497) and was half of it in CuCl (whose measured phonon we took from memory), and holes, edges of d or f bands and compounds of Pb, Bi or Po weren't tested."}, "notes": ["Masses are in electron masses, at the polar phonons' energy from each band edge, and α is the Fröhlich coupling. The model leaves out short-range forces, which can trap a carrier whatever its α.", "The remaining notes are on the crystal's structure and ground state.", "r²SCAN puts Cu's and Ag's filled d levels too high, so such a compound's gap is typically 0.6 to 1.1 eV too narrow, and can close."], "caution": "Some of these results are doubtful; see the notes after them.", "values": {"electron_frohlich_coupling": 0.46, "electron_polaron_binding_meV": 14, "electron_polaron_mass_m_e": 0.19, "hole_frohlich_coupling": 1.02, "hole_polaron_binding_meV": 31, "hole_polaron_mass_m_e": 0.94, "mean_longitudinal_polar_phonon_meV": 30}, "structure": {"cell": {"a": 7.785, "b": 7.102, "c": 6.654}, "sites": [["Ag", "4b", 0.2411, 0.1729, 0], ["Cd", "2a", 0, 0.3583, 0.4805], ["Ge", "2a", 0, 0.6739, 0.9847], ["S", "2a", 0, 0.3818, 0.8652], ["S", "2a", 0, 0.6802, 0.3191], ["S", "4b", 0.2318, 0.8313, 0.8779]], "relaxed_in": "r²SCAN", "starting_structure": "a calculated one from the Materials Project"}, "ground_state": {"method": "r²SCAN", "program": "dft", "energy_above_hull_meV_per_atom": 0, "magnetic_order": "none"}, "notes_on_the_results": {"notes": ["ε∞ is 6.30 and ε₀ is 9.26, and 1/ε∞ − 1/ε₀, as a mean over directions, is 0.0507. The longitudinal polar modes that screen most lie between 17 and 49 meV.", "Electrons, at Γ: the conductivity mass is 0.17, and α uses ⟨√m⟩² = 0.17. Summed over the polar modes, α is 0.46, and with a mean phonon of 30 meV the length √(ħ/2mω) is 27.4 Å. The polaron is bound by 13.9 meV, and its mass is 0.19.", "Holes, at Γ: the conductivity mass is 0.72, and α uses ⟨√m⟩² = 0.90. Summed over the polar modes, α is 1.02, and with a mean phonon of 30 meV the length √(ħ/2mω) is 11.8 Å. The polaron is bound by 31.4 meV, and its mass is 0.94. With the band's anisotropy, the coupling adds to the polaron's mass, to first order, as α = 1.51 would in a round band. By direction and band, the masses run from about 0.21 to 2.1 or more, so one mass stands for them only roughly.", "Each band within 0.12 eV of an edge is calculated out to 0.4 Å⁻¹ from it, and interpolated smoothly between the calculated directions. The conductivity mass is from the carriers' mean squared speed in those bands, by Boltzmann's weights. Their kT is set to two fifths of the phonons' energy, so that a parabolic band's current would be carried at that energy.", "For the coupling and the range of masses, a band is taken as a parabola in each direction, which understates α and the polaron's mass where it flattens further out. Where it doesn't reach the phonons' energy, the parabola is fitted where it comes nearest to that, and is rough. In the coupling, a split-off band counts by its Boltzmann factor at 300 K, or is left out if it's over 0.04 eV away and flat in some direction. A polaron's mass is the conductivity mass times the factor that Feynman's whole solution gives for the ellipsoid that best fits its band.", "With so narrow a calculated gap, ε∞ and a light band's mass can be far off, and the polarons' values with them."]}, "run_times": {"this_property": ["r²SCAN DFPT Γ-point phonons, permittivity and Born charges with their ground state (16 atoms, 72 k-points, 10×10×10 k-mesh for the field's response in a reduced basis): 13 min on 16 vCPUs (AMD EPYC).", "r²SCAN single point with band energies (16 atoms, 36 k-points, bands at 56 k-points): 17 s on 16 vCPUs (AMD EPYC).", "Together these used 3.6 vCPU-hours."]}}